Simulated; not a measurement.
{"formula": "Mn2Fe2Co2GaAl", "space_group": "P-4m2", "property": "magnetic moments under pressure", "method": {"name": "r²SCAN, from cells of slightly less and more volume with the shape and atoms relaxed, at 0 K", "program": "dft", "known_error": "In our tests of r²SCAN on three strongly magnetic metals, the net moment's fall with pressure was within 12% of the measured one in two of them, but three times too small in YFe₂, and in 29 crystals whose d ln m/d ln V was 1 or more, another meta-GGA found no magnetic order in half, and typically differed by a factor of two in the rest."}, "notes": ["The remaining notes are on the crystal's structure and ground state.", "r²SCAN puts the magnetic metals Cr, Fe and Co too low in energy beside many of their compounds, so one that has been made can seem unstable, most of all where that element is among its competing phases.", "r²SCAN can give a metal moments that are too large, or that the real one lacks, and can choose the wrong order."], "caution": "The crystal's structure or ground state is in some doubt; see the notes after the results.", "structure": {"cell": {"a": 4.082, "c": 5.779}, "sites": [["Mn", "1a", 0, 0, 0], ["Mn", "1c", 0.5, 0.5, 0.5], ["Fe", "2g", 0, 0.5, 0.2511], ["Co", "2g", 0, 0.5, 0.7494], ["Ga", "1b", 0.5, 0.5, 0], ["Al", "1d", 0, 0, 0.5]], "relaxed_in": "r²SCAN", "starting_structure": "a calculated one from the Open Quantum Materials Database"}, "values": {"log_moment_slope_with_log_volume": 1.48, "hydrostatic_bulk_modulus_GPa": 130}, "ground_state": {"method": "r²SCAN", "program": "dft", "energy_above_hull_meV_per_atom": 161, "magnetic_order": "ferrimagnetic", "kind_of_order_is_decided_in_this_method": false}, "notes_on_the_results": {"notes": ["With 2% less and more volume (steps of 0.02 in ln V), and the shape and atoms relaxed, in the same magnetic order, the pressure changes by +2.71 and −2.47 GPa, which is a bulk modulus of 130 GPa. Each 1% of volume changes a by 0.33% and c by 0.34%.", "The integral of the spin density's size, which is 1.71 μB per atom, changes by −3.00% when squeezed and by +2.91% when stretched, so d ln m/d ln V is 1.48. The net moment changes by +0.040 and −0.042 μB per formula unit.", "The remaining notes are on the crystal's structure and ground state.", "The magnetic order is undecided, since the lowest states are too close to rank with confidence."]}, "run_times": {"this_property": ["r²SCAN relaxation in a fixed cell, 5 runs (8 atoms, 864 k-points, spin-polarised): from 21 s (1 step) to 38 s (2 steps) on 16 vCPUs (Intel Xeon), summing to 2.4 min."]}}